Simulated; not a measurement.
{"formula": "RbPd2F5", "space_group": "Imma", "property": "surface energy and band edges", "of": {"face": "(1 0 1)", "terminations": ["2 F, with F at 0.31 Å beneath it as cut", "RbF2, with Pd at 0.60 Å beneath it as cut"]}, "method": {"name": "r²SCAN on a slab, with HSE06 for the band edges that are marked so", "program": "dft"}, "notes": ["The cut breaks 14.6 Rb–F (2.90 to 3.29 Å) and 4.2 Pd–F (2.17 Å) bonds per nm², for the two new faces together.", "The slab's two sides differ, so its energy and stress are their means, and any pair of numbers is in the order of the terminations.", "The slab is bare and stoichiometric. A learned potential (PET-OMat) chose its cut and starting positions, from which r²SCAN relaxed it, with its middle held.", "The remaining notes are on the crystal's structure and ground state.", "r²SCAN can choose the wrong magnetic order, or give one to a crystal that really has none."], "caution": "Some of these results are doubtful; see the notes after them.", "structure": {"cell": {"a": 6.306, "b": 7.747, "c": 10.636}, "sites": [["Rb", "4e", 0, 0.25, 0.6007], ["Pd", "4a", 0, 0, 0], ["Pd", "4c", 0.25, 0.25, 0.25], ["F", "4e", 0, 0.25, 0.9098], ["F", "16j", 0.2341, 0.0705, 0.381]], "relaxed_in": "r²SCAN", "starting_structure": "a calculated one from the Materials Project", "slab": {"atoms": 48, "thickness_A": 16.3, "surface_cell": {"a": 7.3, "b": 7.3, "gamma": 115.9}}}, "values": {"mean_surface_energy_J_per_m2": null, "ionisation_energy_eV": null, "electron_affinity_eV": null}, "ground_state": {"method": "r²SCAN", "program": "dft", "energy_above_hull_meV_per_atom": 4, "magnetic_order": "antiferromagnetic"}, "notes_on_the_results": {"notes": ["The slab, or the cell that it's set against, may not have kept the crystal's state of spins and orbitals, since the slab has under a quarter of that cell's gap. So its figures are unreliable, and none is given as a value.", "The remaining notes are on the crystal's structure and ground state.", "Without a U, the gap in r²SCAN of a compound with moments on an open d shell can be several times too narrow."], "on_the_method": {"known_error": "None applies, since it gives no value."}}, "run_times": {"this_property": ["The learned potential PET-OMat, first guess at the structure, which DFT may not use (16 atoms): 7 s on 4 vCPUs (Intel Xeon).", "The learned potential PET-OMat, screening and relaxations of candidate slabs, 3 runs (at most 96 atoms): from 88 s (1 face) to 7.7 min (12 faces) on 16 vCPUs (AMD EPYC), summing to 12 min.", "r²SCAN single point, 24 runs (spin-polarised): from 14 s (16 atoms, 112 k-points) to 42 min (96 atoms, 40 k-points, cell with vacuum) on 16 vCPUs, summing to 3.8 h.", "r²SCAN single point (160 atoms, 36 k-points, spin-polarised, cell with vacuum): 30 min on 32 vCPUs (Intel Xeon).", "r²SCAN relaxation in a fixed cell, 9 runs (spin-polarised, cell with vacuum): from 2.2 min (32 atoms, 16 k-points, 5 steps) to 20 min (96 atoms, 15 k-points, 6 steps) on 16 vCPUs, summing to 82 min.", "r²SCAN relaxation in a fixed cell (160 atoms, 16 k-points, spin-polarised, cell with vacuum, 7 steps): 27 min on 32 vCPUs (Intel Xeon).", "r²SCAN single point with band energies, 3 runs (spin-polarised): from 14 s (16 atoms, 75 k-points, bands at 1 k-point) to 9.2 min (80 atoms, 16 k-points, bands at 20 k-points, cell with vacuum) on 16 vCPUs (Intel Xeon), summing to 18 min.", "r²SCAN single point with band energies (16 atoms, 36 k-points, bands at 1 k-point, spin-polarised): 15 s on 4 vCPUs (Intel Xeon).", "r²SCAN single point with band energies (160 atoms, 36 k-points, bands at 14 k-points, spin-polarised, cell with vacuum): 38 min on 32 vCPUs (Intel Xeon).", "HSE06 single point with band energies (16 atoms, 36 k-points, bands at 2 k-points, spin-polarised): 54 s on 16 vCPUs (AMD EPYC).", "HSE06 single point, 3 runs (spin-polarised, cell with vacuum): from 3.6 min (32 atoms, 9 k-points) to 26 min (64 atoms, 6 k-points) on 16 vCPUs, summing to 39 min.", "HSE06 single point (96 atoms, 6 k-points, spin-polarised, cell with vacuum): 20 min on 32 vCPUs (Intel Xeon).", "Together these used 162 vCPU-hours.", "These runs were for 5 cuts of its faces together."]}}